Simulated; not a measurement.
{"formula": "CaLa4Y3S8", "space_group": "R-3m", "property": "electric field gradients and quadrupole couplings", "method": {"name": "r²SCAN", "program": "dft", "known_error": "In our tests on 74 crystals, 83 quadrupole couplings of various elements lay typically 10% from the measured ones, and within 25% four times in five, though small ones can be far off."}, "notes": ["The gradients are for atoms at rest. Vzz is the tensor's principal value of largest size. A coupling is the size of eQVzz/h, for the isotope's tabulated quadrupole moment Q (Stone, IAEA, INDC(NDS)-0833, 2021). A site's number counts its element's sites in the structure's order."], "caution": "Some of these results are doubtful; see the notes after them.", "structure": {"cell": {"a": 8.042, "c": 20.081}, "sites": [["Ca", "3a", 0, 0, 0], ["La", "3b", 0, 0, 0.5], ["La", "9d", 0.5, 0, 0.5], ["Y", "9e", 0.5, 0, 0], ["S", "6c", 0, 0, 0.2569], ["S", "18h", 0.1657, 0.8343, 0.5901]], "relaxed_in": "r²SCAN", "starting_structure": "a calculated one from the Alexandria database"}, "values": {"sites": {"Ca": {"Vzz_1e21_V_per_m2": 0.29, "asymmetry": 0.0, "isotope": "43Ca", "quadrupole_coupling_size_MHz": 0.29, "highest_NQR_line_MHz": 0.062}, "La1": {"Vzz_1e21_V_per_m2": -3.22, "asymmetry": 0.0, "Vzz_axis": "along c", "isotope": "139La", "quadrupole_coupling_size_MHz": 16.1, "highest_NQR_line_MHz": 3.44}, "La2": {"Vzz_1e21_V_per_m2": -2.63, "asymmetry": 0.09, "Vzz_axis": "along c", "isotope": "139La", "quadrupole_coupling_size_MHz": 13.1, "highest_NQR_line_MHz": 2.8}, "Y": {"Vzz_1e21_V_per_m2": 0.61, "asymmetry": 0.49}, "S1": {"Vzz_1e21_V_per_m2": -0.1, "asymmetry": 0.0, "isotope": "33S", "quadrupole_coupling_size_MHz": 0.163, "highest_NQR_line_MHz": 0.082}, "S2": {"Vzz_1e21_V_per_m2": -0.69, "asymmetry": 0.09, "isotope": "33S", "quadrupole_coupling_size_MHz": 1.15, "highest_NQR_line_MHz": 0.577}}}, "ground_state": {"method": "r²SCAN", "program": "dft", "energy_above_hull_meV_per_atom": 16, "magnetic_order": "none"}, "notes_on_the_results": {"notes": ["At Ca, Y, S1 and S2, a coarser mesh of k-points may change the gradient by up to a quarter, or by 0.04 × 10²¹ V/m² where it is small."]}, "run_times": {"this_property": ["r²SCAN single point with electric field gradients (16 atoms, 8×8×8 k-mesh): 13 s on 16 vCPUs (AMD EPYC).", "r²SCAN single point with electric field gradients (16 atoms, 6×6×6 k-mesh): 27 s on 4 vCPUs (AMD EPYC).", "Together these used 5.3 vCPU-minutes."]}}